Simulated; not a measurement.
{"formula": "Sr2LaSbO6", "space_group": "P2_1/c", "property": "effective masses", "method": {"name": "r²SCAN without spin–orbit coupling or phonons, as the bare bands' conductivity masses, averaged over each edge's carriers at 300 K", "program": "The DFT code and BoltzTraP2 26.3.1"}, "notes": ["A carrier's mass is the harmonic mean over directions.", "The distance to the next band is the least at one k-point, among the states within 0.1 eV of the edge.", "Coordinates of k are in the reciprocal axes of the conventional cell.", "The remaining notes are on the crystal's structure and ground state.", "The gap in r²SCAN is typically 20 to 30% too narrow, by our tests."], "caution": "Some of these results are doubtful; see the notes after them.", "structure": {"cell": {"a": 5.907, "b": 6.055, "c": 10.265, "beta": 124.68}, "sites": [["Sr", "4e", 0.2619, 0.0444, 0.7494], ["La", "2a", 0, 0, 0], ["Sb", "2d", 0.5, 0, 0.5], ["O", "4e", 0.1792, 0.0367, 0.2742], ["O", "4e", 0.2746, 0.6858, 0.0464], ["O", "4e", 0.3758, 0.2289, 0.0556]], "relaxed_in": "r²SCAN", "starting_structure": "a calculated one from the Materials Project"}, "values": {"electron_mass_mₑ": 0.72, "electron_masses_by_direction_mₑ": {"at 5° from the normal to the ab plane": 0.62, "along b": 0.77, "at 5° from a": 0.8}, "electron_density_of_states_mass_mₑ": 0.72, "effective_density_of_conduction_states_at_300_K_per_cm3": 1.5e+19, "conduction_bottom_at": "Γ", "distance_to_the_next_conduction_band_eV": 0.1, "hole_mass_mₑ": 4.5, "hole_masses_by_direction_mₑ": {"at 12° from the normal to the ab plane": 2.6, "along b": 6.0, "at 12° from a": 8.1}, "hole_density_of_states_mass_mₑ": 6.0, "effective_density_of_valence_states_at_300_K_per_cm3": 3.7e+20, "valence_top_at": "zone-boundary point k = (0.5, 0, 0)", "distance_to_the_next_valence_band_eV": 0.0}, "ground_state": {"method": "r²SCAN", "program": "dft", "energy_above_hull_meV_per_atom": 0, "magnetic_order": "none"}, "notes_on_the_results": {"notes": ["The remaining notes are on the crystal's structure and ground state.", "Learned potentials relaxed some other structures of this formula and put them higher, and DFT didn't calculate them, so one may still be lower."], "on_the_method": {"known_error": "We have no test on bands as narrow as its holes', whose masses depend strongly on the functional, and whose real carriers often hop as small polarons, while in our tests the electrons' masses of 12 semiconductors were 8% off HSE06's."}}, "run_times": {"this_property": ["r²SCAN single point with band energies, 5 runs (20 atoms, 36 k-points): from 8 s (bands at 63 k-points) to 60 s (bands at 296 k-points) on 16 vCPUs, summing to 3.0 min.", "BoltzTraP2, band interpolation and Boltzmann transport (20 atoms, 8 bands, 582 irreducible k-points): 6 s on 4 vCPUs (AMD EPYC).", "Together these used 48 vCPU-minutes."]}}